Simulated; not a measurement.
{"formula": "Sc2CoSi2", "space_group": "C2/m", "property": "relaxed structure and formation energy", "method": {"name": "r²SCAN", "program": "dft", "known_error": "On magnetic metals in our tests, it missed measured formation enthalpies by 0.08 eV per atom and volumes by 2% on average. Its competing phases and elements may have used one too. Put on one zero, their energies agreed within 0.13 meV per atom in nine of ten, but about one magnetic run in fifty ended in another state."}, "notes": ["A learned potential took the relaxation's first steps, and DFT finished it. No distortion of lower symmetry was looked for, except any that an order of spins or orbitals brings, so the crystal may be unstable against one.", "The hull is built from a list of measured and predicted phases of these elements, in the same method. Most of those were relaxed by a learned potential and then loosely by DFT, which in a few left the potential's cell as it was.", "In our tests the cohesive energies of 22 transition metals missed by 0.4 eV per atom on average, and a compound carries its elements' errors in proportion.", "The states at the Fermi level are averaged over about 0.1 eV.", "A label such as Sc1 counts that element's sites, in the structure's order.", "The formation energy is relative to hcp Sc (ferromagnetic in r²SCAN, unlike the real metal; the moments lower it by about 40 meV per atom), ferromagnetic fcc Co (lower in r²SCAN than its usual form) and diamond Si.", "Our list of phases has no other structure of this formula, so none was compared.", "r²SCAN puts the magnetic metals Cr, Fe and Co too low in energy beside many of their compounds, so one that has been made can seem unstable, most of all where that element is among its competing phases. In our tests, the formation energies of CoSb, Co₂P, Zr₂Co, HfCo₂, FeGe, FeSi and Cr₃Si lay about 0.1 to 0.2 eV per atom above measured ones, but those of Pt's alloys with Cr or Fe (CrPt₃, FePt, FePt₃ and Fe₃Pt) lay about as far below.", "r²SCAN can give a metal moments that are too large, or that the real one lacks, and can choose the wrong order."], "caution": "Some of these results are doubtful; see the notes after them.", "structure": {"cell": {"a": 9.822, "b": 3.961, "c": 9.418, "beta": 118.83}, "sites": [["Sc", "4i", 0.0009, 0, 0.3284], ["Sc", "4i", 0.1852, 0, 0.103], ["Co", "4i", 0.2728, 0, 0.6256], ["Si", "4i", 0.3543, 0, 0.432], ["Si", "4i", 0.4915, 0, 0.1256]], "relaxed_in": "r²SCAN", "before_relaxation": {"source": "a calculated one from the Materials Project", "space_group": "C2/m", "cell": {"a": 9.852, "b": 3.942, "c": 9.424, "beta": 118.89}, "sites": [["Sc", "4i", 0.0011, 0, 0.3291], ["Sc", "4i", 0.184, 0, 0.1058], ["Co", "4i", 0.274, 0, 0.6237], ["Si", "4i", 0.3543, 0, 0.4308], ["Si", "4i", 0.4887, 0, 0.1255]]}}, "values": {"formation_energy_eV_per_atom": -0.819, "energy_above_hull_meV_per_atom": 2, "cohesive_energy_eV_per_atom": 5.24, "band_gap_eV": 0.0, "states_at_fermi_level_per_eV_per_atom": 0.45, "unenhanced_sommerfeld_coefficient_mJ_per_K2_per_mol_of_atoms": 1.06, "density_g_per_cm3": 4.24, "volume_Å3_per_atom": 16.05, "magnetic_order": "ferrimagnetic", "kind_of_order_is_decided_in_this_method": false, "net_moment_μB_per_formula_unit": 0.44, "dimensions_of_bonding": 3, "is_polar": false, "nearest_neighbours_Å": {"Co–Si": 2.26, "Sc–Si": 2.72}, "neighbours": {"Sc1": "7 Si at 2.72 to 3.12 Å, 4 Co (1 at 2.79, 2 at 2.85 and 1 at 2.92 Å) and 5 Sc at 3.24 to 3.56 Å", "Sc2": "6 Si (1 at 2.72, 4 at 2.82 and 1 at 2.91 Å), 2 Co at 3.10 Å and 7 Sc at 3.19 to 3.56 Å", "Co": "4 Si (2 at 2.26, 1 at 2.32 and 1 at 2.37 Å), 6 Sc at 2.79 to 3.10 Å and 2 Co at 2.95 Å", "Si1": "3 Co (2 at 2.26 and 1 at 2.32 Å), 1 Si at 2.51 Å and 5 Sc (1 at 2.72, 2 at 2.82 and 2 at 2.88 Å)", "Si2": "1 Co at 2.37 Å, 1 Si at 2.45 Å and 7 Sc (2 at 2.72, 4 at 2.82 and 1 at 2.91 Å)"}, "lowest_mixture_of_other_formulas": [{"formula": "Sc3CoSi3", "space_group": "C2/m", "share_of_atoms": 0.7, "formation_energy_eV_per_atom": -0.837, "structure_is_by_analogy": true}, {"formula": "ScCoSi", "space_group": "Pnma", "share_of_atoms": 0.3, "formation_energy_eV_per_atom": -0.785, "structure_is_from": "the Materials Project"}], "energy_above_that_mixture_meV_per_atom": 2}, "notes_on_the_results": {"notes": ["The relaxed crystal is itself among the listed phases, one from the Materials Project, and the Materials Project or the COD lists a sample in its space group.", "The magnetic order is undecided, since the lowest states are too close to rank with confidence.", "In its magnetic order, a distortion shifts atoms by up to 0.01 Å, which is averaged out in the structure that is given."]}, "run_times": {"relaxation_and_ground_state": ["r²SCAN single point, 2 runs (10 atoms): 10 s (72 k-points, spin-polarised) and 17 s (300 k-points, light settings) on 4 vCPUs (AMD EPYC).", "r²SCAN single point, 14 runs (spin-polarised): from 10 s (10 atoms, 300 k-points, light settings) to 3.1 min (40 atoms, 80 k-points, light settings) on 16 vCPUs (AMD EPYC), summing to 9.7 min.", "r²SCAN relaxation, 4 runs (spin-polarised): from 31 s (20 atoms, 144 k-points, 6 steps) to 2.7 min (40 atoms, 80 k-points, 5 steps) on 16 vCPUs (AMD EPYC), summing to 4.6 min.", "r²SCAN single point, 8 runs (spin-polarised, light settings): from 36 s (20 atoms, 192 k-points) to 1.9 min (10 atoms, 300 k-points) on 16 vCPUs (AMD EPYC), summing to 8.2 min.", "r²SCAN single point with band energies (20 atoms, 320 k-points, bands at 232 k-points, spin-polarised): 80 s on 16 vCPUs (AMD EPYC).", "Together these used 6.4 vCPU-hours."]}}